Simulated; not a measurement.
{"formula": "Ti2PtCuGa2", "space_group": "P-6m2", "property": "magnetic ground state among collinear orders", "method": {"name": "r²SCAN", "program": "dft", "known_error": "On metals with no moment on V to Ni or in an f shell in our tests, it told rightly whether a magnet has a net moment or is an antiferromagnet in 4 of 7, gave moments to 7 of 18 that have no magnetic order, and made weak magnets' moments several times too large. Its competing phases and elements may have used any of our builds. Put on one zero, their energies agreed within 0.13 meV per atom in nine of ten, but about one magnetic run in fifty ended in another state."}, "notes": ["The moments are spins alone, and a site's is that within a sphere whose radius is about 0.4 of its atom's shortest bond.", "The values with spin–orbit coupling rest on a further run, with no atom moved and the spins started along c. All the others leave it out.", "r²SCAN can give a metal moments that are too large, or that the real one lacks, and can choose the wrong order."], "caution": "Some of these results are doubtful; see the notes after them.", "values": {"magnetic_order": "ferromagnetic", "kind_of_order_is_decided_in_this_method": false, "net_moment_μB_per_formula_unit": 1.64, "magnetisation_T": 0.21, "site_moments_μB": {"Ti": 0.63, "Pt": 0.04, "Cu": 0.05}, "spin_polarisation_at_fermi_level_percent": -4, "with_spin_orbit": {"sizes_of_spin_moments_μB": {"Ti": 0.63}, "net_spin_moment_μB_per_formula_unit": 1.65}, "without_it_on_the_same_k_points": {"sizes_of_spin_moments_μB": {"Ti": 0.63}, "net_spin_moment_μB_per_formula_unit": 1.66}, "list_of_orders": [{"order": "parallel spins", "energy_meV_per_magnetic_atom": 0}, {"order": "spins opposed in none of the Ti–Ti pairs at 2.80 Å, all at 2.87 Å and 2/3 at 4.28 Å", "energy_meV_per_magnetic_atom": 3.1}, {"order": "spins opposed in none of the Ti–Ti pairs at 2.80 Å, none at 2.87 Å and 2/3 at 4.28 Å", "energy_meV_per_magnetic_atom": 5.9}, {"order": "spins opposed in none of the Ti–Ti pairs at 2.80 Å, all at 2.87 Å and none at 4.28 Å (0.5 μB on Ti)", "energy_meV_per_magnetic_atom": 8.1}, {"order": "spins opposed in all of the Ti–Ti pairs at 2.80 Å, none at 2.87 Å and 2/3 at 4.28 Å (0.2 μB on Ti)", "energy_meV_per_magnetic_atom": 54}]}, "structure": {"cell": {"a": 4.279, "c": 5.67}, "sites": [["Ti", "2g", 0, 0, 0.2468], ["Pt", "1c", "1/3", "2/3", 0], ["Cu", "1f", "2/3", "1/3", 0.5], ["Ga", "1d", "1/3", "2/3", 0.5], ["Ga", "1e", "2/3", "1/3", 0]], "relaxed_in": "r²SCAN", "starting_structure": "a calculated one from the Open Quantum Materials Database"}, "ground_state": {"method": "r²SCAN", "program": "dft", "energy_above_hull_meV_per_atom": 21}, "notes_on_the_results": {"notes": ["By their coarse meshes of k-points, the list's energies can be several meV off.", "The polarisation is averaged over about 0.1 eV, and is negative since it favours the minority spin.", "The magnetic order is undecided, since the lowest states are too close to rank with confidence. One of them has opposed spins and no net moment, and the values are for another.", "This is the lowest state found from nine collinear starts. The list's distances and energies, per Ti, are from rougher runs with fewer k-points, on the structure relaxed from parallel spins. With the two compared states relaxed and with the full k-points, the best other state lies 1.2 meV per Ti higher. The list leaves out the state without moments, which lies at +58."]}}